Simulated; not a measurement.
{"formula": "Ge2TeI2", "space_group": "R-3m", "property": "relaxed structure and formation energy", "method": {"name": "r²SCAN+rVV10", "program": "our DFT code", "known_error": "On layered crystals in our tests, it missed measured formation enthalpies by 0.08 eV per atom and volumes by 1.9% on average. Its competing phases and elements may have used any of our builds. Put on one zero, their energies agreed within 0.13 meV per atom in nine of ten, but about one magnetic run in fifty ended in another state."}, "notes": ["A learned potential took the relaxation's first steps, and DFT finished it. No distortion of lower symmetry was looked for, except any that an order of spins or orbitals brings, so the crystal may be unstable against one.", "The values with spin–orbit coupling rest on a further run, with no atom moved. All the others leave it out. In our tests on six compounds, our DFT code and VASP differed by 0.01 eV per atom on average in the coupling's effect on the formation energy.", "The hull is built from a list of measured and predicted phases of these elements, in the same method. Most of those were relaxed by a learned potential and then loosely by DFT, which in a few left the potential's cell as it was.", "Our list of phases has no other structure of this formula, so none was compared.", "The gap in r²SCAN+rVV10 is typically 20 to 30% too narrow, by our tests.", "With spin–orbit coupling a gap in r²SCAN+rVV10 is usually too narrow, so it needn't be nearer the real one than the gap without."], "caution": "Some of these results are doubtful; see the notes after them.", "structure": {"cell": {"a": 4.211, "c": 30.978}, "sites": [["Ge", "6c", 0, 0, 0.3885], ["Te", "3a", 0, 0, 0], ["I", "6c", 0, 0, 0.2211]], "relaxed_in": "r²SCAN+rVV10", "before_relaxation": {"source": "a calculated one from the Alexandria database", "space_group": "C2/m", "cell": {"a": 7.393, "b": 4.269, "c": 11.86, "beta": 103.38}, "sites": [["Ge", "4i", 0.2778, 0, 0.8502], ["Te", "2a", 0, 0, 0], ["I", "4i", 0.4459, 0, 0.3034]]}}, "values": {"formation_energy_eV_per_atom": -0.178, "energy_above_hull_meV_per_atom": 34, "cohesive_energy_eV_per_atom": 2.88, "band_gap_eV": 1.28, "gap_is_direct": true, "least_direct_gap_eV": 1.28, "density_g_per_cm3": 5.51, "volume_Å3_per_atom": 31.72, "magnetic_order": "none", "formation_energy_with_spin_orbit_eV_per_atom": -0.167, "band_gap_with_spin_orbit_eV": 1.07, "least_direct_gap_with_spin_orbit_eV": 1.07, "dimensions_of_bonding": 2, "is_polar": false, "nearest_neighbours_Å": {"Ge–Te": 2.97, "Ge–I": 3.01}, "neighbours": {"Ge": "3 Te at 2.97 Å and 3 I at 3.01 Å [GeTe₃I₃ octahedron]", "Te": "6 Ge at 2.97 Å", "I": "3 Ge at 3.01 Å"}, "lowest_mixture_of_other_formulas": [{"formula": "GeI2", "space_group": "R-3m", "share_of_atoms": 0.6, "formation_energy_eV_per_atom": -0.307, "structure_is_from": "the Materials Project"}, {"formula": "GeTe", "space_group": "R-3m", "share_of_atoms": 0.4, "formation_energy_eV_per_atom": -0.069, "structure_is_from": "Alexandria"}], "energy_above_that_mixture_meV_per_atom": 34}, "notes_on_the_results": {"notes": ["The crystal's relaxation moved far from the starting structure.", "The crystal's relaxation began in space group C2/m with 5 atoms in the primitive cell, and ended within 0.03 Å of the higher symmetry of space group R-3m.", "Through its 3 Te and 3 I, Ge shares edges with 9 Ge, and corners with 3 Ge (Ge–Te–Ge 180°).", "The strongest bonds, judged by their lengths, form layers, and the shortest contact between those is I–I at 4.16 Å.", "The formation energy is relative to diamond Ge, trigonal Te and solid I₂.", "No moments survive from a start with parallel spins.", "The band gap is direct, at Γ."]}, "run_times": {"relaxation_and_ground_state": ["The learned potential PET-MAD, first guess at the structure, which DFT may not use (5 atoms): 9 s on 4 vCPUs (AMD EPYC).", "Our DFT code, r²SCAN+rVV10 single point, 2 runs (5 atoms): 6 s (54 k-points, spin-polarised) and 7 s (50 k-points) on 4 vCPUs.", "Our DFT code, r²SCAN+rVV10 relaxation, 2 runs (5 atoms): 15 s (64 k-points, 6 steps) and 16 s (54 k-points, 8 steps) on 4 vCPUs (Intel Xeon).", "Our DFT code, r²SCAN+rVV10 relaxation (5 atoms, 243 k-points, 6 steps): 17 s on 16 vCPUs (Intel Xeon).", "Our DFT code, r²SCAN+rVV10 single point with band energies, 2 runs (5 atoms, 64 k-points): 11 s (bands at 28 k-points) and 21 s (bands at 136 k-points) on 4 vCPUs (Intel Xeon).", "Our DFT code, r²SCAN+rVV10+SOC single point with band energies (5 atoms, 50 k-points, bands at 11 k-points): 17 s on 4 vCPUs (Intel Xeon).", "Our DFT code, r²SCAN+rVV10+SOC single point with band energies (5 atoms, 50 k-points, with a search for the band edges over many further k-points): 9 s on 16 vCPUs (Intel Xeon).", "Together these used 14 vCPU-minutes."]}}